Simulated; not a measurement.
{"formula": "Ta4AlC3", "space_group": "P6_3/mmc", "property": "the elastic constants, and the bulk, shear and Young's moduli", "method": {"name": "small strains, starting from the crystal as relaxed in SCAN", "program": "VASP 6.6.1", "run_in": "SCAN", "as_run": ["VASP strained the relaxed crystal, in SCAN."], "in_general": "The cell is strained slightly along each independent direction, its atoms are relaxed, and the elastic constants are read from the stresses, in the ground state's own method and magnetic order. The moduli are Hill's means for a dense polycrystal at 0 K. They say how a perfect crystal gives at first, and nothing of when it yields or breaks. Our DFT code, VASP or ABINIT gives the forces and stresses, and our own scripts fit the constants to them. Outside our DFT code they also relax the atoms, and they correct VASP's stress for its cutoff.", "caveats": ["Two forms have this group. This is α, of the Ti₄AlN₃ type, and β is calculated apart."]}, "notes": ["VASP strained the relaxed crystal, in SCAN."], "caution": "Some of these results are doubtful; see the notes after them.", "structure": {"cell": {"a": 3.11, "c": 24.072}, "sites": [["Ta", "4e", 0, 0, 0.1573], ["Ta", "4f", "1/3", "2/3", 0.0553], ["Al", "2c", "1/3", "2/3", 0.25], ["C", "2a", 0, 0, 0], ["C", "4f", "1/3", "2/3", 0.608]], "relaxed_in": "SCAN", "starting_structure": "a measured one from the Crystallography Open Database"}, "values": {"bulk_modulus_in_GPa": 251, "shear_modulus_in_GPa": 158, "Young's_modulus_in_GPa": 392}, "notes_on_the_results": {"notes": ["Elastic constants in GPa (atoms relaxed under strains of about 2%, x along a and y in the plane of a and b): C₁₁ = 467, C₁₂ = 162, C₁₃ = 156, C₃₃ = 386, C₄₄ = 181.", "A polycrystal, by Hill's mean: bulk modulus 251 GPa, shear modulus 158 GPa, Young's modulus 392 GPa, Poisson's ratio 0.24.", "A strain moves atoms by up to 0.07 Å, so a constant may depend on the strain's size."]}, "run_times": {"this_calculation": ["The learned potential PET-OMat, finite-difference Hessian to precondition DFT's relaxation, 5 runs (16 atoms): 9 to 10 s each on 4 vCPUs (Intel Xeon), summing to 47 s.", "VASP, SCAN relaxation in a fixed cell for the elastic constants, 3 runs (16 atoms, 1,083 k-points, 3 steps): 20 to 52 min each on 16 vCPUs, summing to 1.7 h.", "VASP, SCAN relaxation in a fixed cell for the elastic constants, 2 runs (16 atoms, 1,083 k-points): 80 min (4 steps) and 3.2 h (5 steps) on 32 vCPUs.", "VASP, SCAN relaxation in a fixed cell for the elastic constants, with its SCF unconverged (16 atoms, 1,083 k-points): 48 min on 32 vCPUs (AMD EPYC).", "VASP, check of an input that wasn't run for the elastic constants, unfinished: 1 s on 32 vCPUs (AMD EPYC).", "VASP, SCAN single point for the elastic constants (16 atoms, 1,083 k-points): 15 min on 16 vCPUs (AMD EPYC).", "Together these used 202 vCPU-hours."]}}